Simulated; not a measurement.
{"what": "Modifying a surface, as before an etch: added O, on bare Al(110)", "coverage": "16 O atoms in the cell, which is 17.8 per nm², or 2 for each (1×1) cell of the unreconstructed face", "series": "The coverage changes, through 1, 2, 4, 6, 8, 12, 16 and 24 in the cell.", "method": "Plane-wave PAW DFT in our DFT code, with a smooth cutoff centred on 570 eV, a shifted 3×4 mesh, a dipole correction, and Gaussian smearing of 0.2 eV, extrapolated to zero. Slabs and gases were relaxed in r²SCAN+rVV10. RPBE and rev-vdW-DF2 are single points on the r²SCAN+rVV10 structures and lattice, and of those only rev-vdW-DF2 has dispersion. The cell keeps the untreated lattice, so a modified layer can be strained. Energies have no zero-point, thermal or spin–orbit terms, and none is a barrier. Each slab's energy had a search for lower electronic states, spin-polarised ones included. Each gas is the lowest of a few shapes, in each functional's own lowest spin, which needn't be the measured ground state.", "starting_surface": "Al₆₄, over 90.0 Å². The slab was cut from the bulk crystal, with 8 atomic layers. The lowest 3 are held at the bulk's places.", "search": "Basin hopping with short anneals, on the learned potentials PET-MAD-XS and PET-MAD-S (1.6), which have no spin, tried 18,682 structures, with the added atoms on the surface, in its bonds and beneath it. From the lowest, 200 more were tried on another learned potential. The lowest structures with other added elements were also tried here, first on a learned potential. The surface's own atoms could move, but none was added or lost. A structure didn't count if a molecule had come off, if two like added atoms had bonded, if one lay among the held atoms, or if it stood over 6 Å above the starting top. DFT calculated 20 of them and relaxed 7, with PET-MAD-S choosing the optimiser's steps. DFT ranked them without spin, apart from the few that had a search for lower states. The lowest in this cell needn't be the real surface's form, nor one that it can reach.", "known_errors": "This kind's check against measurements passed for structures, and missed for energies and levels. In r²SCAN+rVV10, 25 bond lengths of adatoms on metals, Si and Ge were off by a mean 1.3% (0.03 Å), and the commonest site was right in all 30 layers, though for I on Ni(100) the lowest structure was a rebuilt one, and not the measured overlayer. It overbound H, O, Cl and I on metals by a mean 12% of the bond to the free atom (0.41 eV in 14 cases, against a mark of 8%), and by 28% in the four with a halogen. On those 14, rev-vdW-DF2 erred by 12% and RPBE by 5%. They take the lowest calculated coverage, which can be below the measured one. In r²SCAN+rVV10, eight changes of a work function, ionisation energy or electron affinity were off by a mean 38% (0.51 eV, against a mark of 25%), and 11 of 12 measured signs were right. The largest error was 87% (2.6 eV), for O on diamond, where the search found a rebuilt layer that the real surface needn't have. Against nine measured enthalpies of reactions among main-group gases, the bare electronic energies were off by a mean 2% (0.16 eV) in r²SCAN+rVV10, 8% in RPBE, 5% in rev-vdW-DF2 and 2% in HSE06. Against four of tungsten's fluorides, which also lack spin–orbit coupling, r²SCAN+rVV10 overbound by a mean 7% (0.9 eV). Removal energies haven't been checked against measurements, and aren't etch rates. They can jump by several eV between coverages, with how well the hole heals. Of about 1,600 whose remaining atoms another calculation also reached, a fifth were over 10% lower with the rest in its lowest known form. RPBE's removal energies can be far below the others'. In one test each on Si, TiN and HfO₂, relaxing the slabs in RPBE at its own volume raised them by 1, 5 and 19% (up to 0.65 eV), which closed under a fifth of that difference. A second search, twice as hard and from another seed, ended over 0.05 eV a cell above or below the first in 3 of 78 plain overlayers, and in 33 of 76 rebuilt layers. Those 33 differed by a median 3% of the mean reaction energy (0.04 eV), and four by over 10%. On the same structures and one k-point, VASP differed from our DFT code by a mean 0.7% in both 173 reaction energies (0.01 eV) and 100 removal energies (0.03 eV). Lower structures can still have been missed. A rebuilt layer's shift of levels depends on the structure that its search ended in, which all the methods share. In 76 such layers a second search moved it by a mean 22% (0.24 eV) in r²SCAN+rVV10, and by up to 2 eV, with a change of sign. It moved 78 plain overlayers' shifts by a mean 4%, and seven of those by 0.05 to 0.5 eV.", "lowest_structure_in_r²SCAN+rVV10": "Back bonds broken in the cell: 41. Added atoms that lie beneath a neighbour: 5. Atoms other than H, N, O, S and halogens that lie over 1.2 Å from the starting places that they best match: 10 Al (up to 2.7 Å; 6 lifted by over 1.5 Å, and at most 2.4). With so many moved, another matching of the atoms could give far fewer broken and new bonds. New bonds among the surface's own atoms: 1 Al–Al.", "reaction_energies_eV (negative is downhill)": [{"reaction": "1/2 O₂(g) → O(surface)", "mean_from_the_starting_surface": {"r²SCAN+rVV10": -5.03, "RPBE": -4.32, "rev-vdW-DF2": -4.87}, "methods_on_its_sign": "they agree", "mean_from_12_to_16_in_the_cell": {"r²SCAN+rVV10": -5.34, "RPBE": -4.53, "rev-vdW-DF2": -5.12}}, {"reaction": "O(g) → O(surface)", "mean_from_the_starting_surface": {"r²SCAN+rVV10": -7.86, "RPBE": -7.22, "rev-vdW-DF2": -7.95}, "methods_on_its_sign": "they agree"}, {"reaction": "H₂O(g) → O(surface) + H₂(g)", "mean_from_the_starting_surface": {"r²SCAN+rVV10": -2.55, "RPBE": -1.96, "rev-vdW-DF2": -2.44}, "methods_on_its_sign": "they agree"}], "taking_off_an_atom": {"about": "The energy to take one atom of the surface into the gas, alone or with ligands from within 5 Å. PET-MAD-S ranked up to 12 unlike atoms that have enough within that reach, mostly with only their own and the nearest others, and DFT relaxed what the easiest of those left behind. That had no further search, so each value is an upper bound on its reaction's energy in this cell. A lone atom was taken from a modified site. Bonds and moves are net changes, since a like atom can drop into the hole. Only these products were tried.", "from_this_surface": [{"leaves_as": "Al(g)", "its_unpaired_electrons_in_r²SCAN+rVV10": 1, "energy_eV": {"r²SCAN+rVV10": 4.08, "RPBE": 3.42, "rev-vdW-DF2": 3.63}, "methods_on_the_sign": "they agree", "bonds_cut": {"Al–Al": 8}, "atoms_tried": 12, "largest_move_of_the_rest_Å": 0.33}, {"leaves_as": "AlO(g)", "its_unpaired_electrons_in_r²SCAN+rVV10": 1, "energy_eV": {"r²SCAN+rVV10": 7.34, "RPBE": 5.93, "rev-vdW-DF2": 6.68}, "methods_on_the_sign": "they agree", "bonds_cut": {"Al–Al": 1, "Al–O": 4}, "net_bonds_gained_by_the_rest": {"Al–Al": -1, "Al–O": 1}, "its_ligands": "It had 1 of its 1 ligand already.", "atoms_tried": 12, "largest_move_of_the_rest_Å": 1.51}], "from_the_starting_surface": [{"leaves_as": "Al(g)", "its_unpaired_electrons_in_r²SCAN+rVV10": 1, "energy_eV": {"r²SCAN+rVV10": 3.92, "RPBE": 3.27, "rev-vdW-DF2": 3.48}, "methods_on_the_sign": "they agree", "bonds_cut": {"Al–Al": 7}, "atoms_tried": 3, "largest_move_of_the_rest_Å": 0.09}]}, "the_modified_layer": {"about": "All in r²SCAN+rVV10, as means over each group. For the surface's own atoms, two numbers are the values before and after the modification. Bonds are judged by distance. A back bond joins two of the starting surface's atoms, other than H and terminal groups, and counts as broken once it's 25% longer or another atom has gone into it. ICOHP (more negative for a stronger covalent bond, and not a bond energy) and the bond order ICOBI come from our DFT code's own, still provisional projection, and compare only between bonds of the same elements. Bader's charges are left out where their basins are in doubt. Löwdin's depend on the projection, and show only trends.", "added_atoms": [{"atoms": "9 O, bonded to 3 Al", "height_over_those_Å": 0.44, "Bader_charge_e": -1.75, "Löwdin_charge_e": -0.84, "O–Al": {"length_Å": 1.842, "range_Å": [1.78, 2.0], "ICOHP_eV": -5.32, "ICOBI": 0.52}}, {"atoms": "5 O, bonded to 3 Al, with at least one of those over 0.6 Å above it", "height_over_those_Å": -0.19, "Löwdin_charge_e": -0.84, "O–Al": {"length_Å": 1.82, "range_Å": [1.78, 1.93], "ICOHP_eV": -5.38, "ICOBI": 0.51}}, {"atoms": "2 O, bonded to 2 Al", "height_over_those_Å": 0.65, "Löwdin_charge_e": -0.87, "O–Al": {"length_Å": 1.695, "ICOHP_eV": -7.54, "ICOBI": 0.79}}], "lowest_and_highest_added_atom_over_the_starting_top_Å": [-0.96, 2.74], "mean_distance_to_the_nearest_like_added_atom_Å": {"O": 2.6}, "the_surface's_atoms": [{"atoms": "1 Al, bonded to 1 O of the added atoms", "rise_Å": 0.18, "Bader_charge_e": [-0.02, null], "change_of_Löwdin_charge_e": 0.34, "back_bonds_an_atom": {"before": 12.0, "kept": 10.0, "broken": 2.0}, "kept_back_bonds": {"to": "Al", "length_Å": [2.816, 2.915], "ICOHP_eV": [-1.69, -1.56], "ICOBI": [0.235, 0.221]}}, {"atoms": "1 Al, bonded to 2 O of the added atoms", "rise_Å": 0.36, "Bader_charge_e": [0.07, null], "change_of_Löwdin_charge_e": 0.64, "back_bonds_an_atom": {"before": 11.0, "kept": 9.0, "broken": 2.0, "new": {"Al": 1.0}}, "kept_back_bonds": {"to": "Al", "length_Å": [2.825, 3.04], "ICOHP_eV": [-1.74, -1.32], "ICOBI": [0.249, 0.183]}}, {"atoms": "6 Al, bonded to 3 O of the added atoms", "rise_Å": 0.62, "Bader_charge_e": [-0.02, null], "change_of_Löwdin_charge_e": 1.0, "back_bonds_an_atom": {"before": 8.3, "kept": 4.7, "broken": 3.7, "new": {"Al": 0.2}}, "kept_back_bonds": {"to": "Al", "length_Å": [2.793, 2.948], "ICOHP_eV": [-2.14, -1.36], "ICOBI": [0.349, 0.173]}}, {"atoms": "5 lifted Al, bonded to 4 O of the added atoms", "rise_Å": 2.04, "Bader_charge_e": [-0.04, null], "change_of_Löwdin_charge_e": 1.35, "back_bonds_an_atom": {"before": 7.8, "kept": 3.6, "broken": 4.2}, "kept_back_bonds": {"to": "Al", "length_Å": [2.796, 2.89], "ICOHP_eV": [-2.36, -0.64], "ICOBI": [0.395, 0.033]}}, {"atoms": "1 lifted Al, bonded to 5 O of the added atoms", "rise_Å": 2.44, "Bader_charge_e": [0.07, null], "change_of_Löwdin_charge_e": 1.34, "back_bonds_an_atom": {"before": 11.0, "kept": 3.0, "broken": 8.0}, "kept_back_bonds": {"to": "Al", "length_Å": [2.776, 2.77], "ICOHP_eV": [-2.09, -0.7], "ICOBI": [0.334, 0.037]}}], "broken_back_bonds_in_the_cell": 41}, "levels_eV": {"work_function_before_and_after": {"r²SCAN+rVV10": [4.18, 4.21], "RPBE": [4.03, 4.06], "rev-vdW-DF2": [4.26, 4.4]}, "its_change": {"r²SCAN+rVV10": 0.03, "RPBE": 0.03, "rev-vdW-DF2": 0.14}}, "other_structures": {"others_that_r²SCAN+rVV10_relaxed_to_within_0.01_to_0.2_eV_a_cell": 4}, "structure": {"about": "Relaxed in r²SCAN+rVV10, in Cartesian Å, and without its 40 deepest atoms.", "cell": [[11.281, 0.0, 0.0], [0.0, 7.977, 0.0], [0.0, 0.0, 29.0]], "added": ["O 8.67 4.34 14.55", "O 5.89 2.76 14.39", "O 3.09 4.26 14.30", "O 0.09 2.89 14.19", "O 0.38 5.34 13.80", "O 5.92 5.19 13.53", "O 4.68 0.13 12.98", "O 1.28 0.21 12.98", "O 7.16 0.12 12.83", "O 7.39 2.76 12.40", "O 4.54 2.77 12.28", "O 1.64 2.89 12.27", "O 9.93 1.45 12.23", "O 9.97 6.75 12.22", "O 9.86 4.11 12.07", "O 2.95 0.98 10.86"], "others": ["Al 7.21 3.88 13.83", "Al 10.20 4.24 13.82", "Al 1.53 3.95 13.74", "Al 4.63 3.87 13.71", "Al 5.94 1.61 12.93", "Al 0.33 1.74 12.83", "Al 5.90 6.77 12.61", "Al 0.44 6.65 12.59", "Al 3.07 7.77 12.18", "Al 8.75 0.05 11.92", "Al 8.88 2.76 11.41", "Al 3.11 2.72 11.22", "Al 9.81 5.47 10.86", "Al 4.29 5.92 10.41", "Al 1.48 5.93 10.32", "Al 7.10 5.94 10.28", "Al 8.47 0.23 9.25", "Al 2.86 0.18 9.21", "Al 8.46 3.84 9.02", "Al 2.86 4.01 8.99", "Al 5.65 3.99 8.97", "Al 0.00 7.95 8.94", "Al 0.00 4.03 8.94", "Al 5.67 7.95 8.93"]}, "run_times": ["r²SCAN+rVV10 relaxation of the starting surface in our DFT code, with other functionals' single points (64 atoms): 290 s on 16 vCPUs (AMD EPYC).", "r²SCAN+rVV10 relaxations of a gas in our DFT code, with other functionals' single points, 6 runs (1 to 3 atoms): 29 to 1,029 s each on 8 vCPUs (AMD EPYC).", "relaxations with the treatment undone, on the learned potential PET-MAD-S (1.6): 60 s on 32 vCPUs (AMD EPYC 9755).", "r²SCAN+rVV10 relaxations of the surfaces that products leave behind, in our DFT code, with other functionals' single points, 2 runs (63 to 79 atoms): 539 to 632 s each on 32 vCPUs (AMD EPYC).", "basin hopping on the learned potentials PET-MAD-XS and PET-MAD-S (1.6), 2 runs (80 atoms): 1,695 to 3,654 s each on 16 vCPUs (AMD EPYC).", "random changes to structures, with no calculation: 8 s on 4 vCPUs (AMD EPYC).", "relaxations with a learned potential, and not DFT, 2 runs (80 atoms): 1 to 29 s each on one shared H100.", "r²SCAN+rVV10 relaxations of a coverage's candidates in our DFT code, with other functionals' single points (80 atoms): 3,117 s on 32 vCPUs (Intel Xeon)."]}